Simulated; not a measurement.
{"formula": "GeS", "space_group": "P4/nmm", "property": "Seebeck coefficient against doping and temperature", "of": {"carriers": "holes"}, "method": {"name": "Boltzmann equation at a constant relaxation time, on r²SCAN's bands with spin–orbit coupling and without rVV10", "program": "The DFT code and BoltzTraP2 26.3.1", "known_error": "In our tests on 18 doped crystals with gaps under 1 eV in r²SCAN, it missed 76 measured coefficients by 24 μV/K in the median, and nine in ten by under 100."}, "notes": ["BoltzTraP2 interpolated the bands from 758 k-points that symmetry leaves distinct, and misses further points near the edges by about 2 meV.", "Each mass is that of one parabolic band with as many holes and the same conductivity or Seebeck coefficient. Those are of the holes alone, and count the undoped crystal's own among them.", "The values without an axis are for grains of all orientations side by side.", "While one sign of carrier conducts, the coefficient depends on how the relaxation time changes with energy, and not on its length. The second set of values has scattering in proportion to the density of states, which in doped crystals missed measurements by more, nearly always falling short, and sometimes had the wrong sign.", "Doping only moves the Fermi level in the static crystal's bands, which is crude at 10²¹ per cm³. Phonon drag and polarons are left out, and whether the crystal can be so doped or so heated isn't calculated."], "caution": "Some of these results are doubtful; see the notes after them.", "structure": {"origin_choice": 2, "cell": {"a": 3.836, "c": 5.617}, "sites": [["Ge", "2c", 0.25, 0.25, 0.2139], ["S", "2c", 0.25, 0.25, 0.7858]], "relaxed_in": "r²SCAN+rVV10", "starting_structure": "a guess, made by putting other elements into another crystal's structure, and relaxing or resizing it with learned potentials"}, "values": {"net_doping_per_cm3": [1e+18, 1e+19, 1e+20, 1e+21], "seebeck_coefficient_microvolt_per_K": {"300 K": [407, 220, 104, 42], "600 K": [552, 359, 198, 81], "900 K": [430, 442, 263, 114]}, "seebeck_coefficient_with_scattering_by_density_of_states_microvolt_per_K": {"300 K": [338, 153, 16, 15], "600 K": [440, 246, 79, 24], "900 K": [441, 318, 139, 38]}, "seebeck_coefficient_by_axis_microvolt_per_K": {"a": {"300 K": [407, 220, 102, 40], "600 K": [549, 356, 194, 77], "900 K": [463, 438, 258, 108]}, "c": {"300 K": [408, 224, 138, 62], "600 K": [599, 408, 250, 117], "900 K": [143, 493, 321, 155]}}, "conductivity_over_relaxation_time_1e18_per_ohm_m_s": {"300 K": [0.21, 2.0, 17, 120], "600 K": [0.17, 1.7, 15, 110], "900 K": [0.21, 1.4, 13, 100]}, "conductivity_over_relaxation_time_by_axis_1e18_per_ohm_m_s": {"a": {"300 K": [0.3, 2.9, 24, 160], "600 K": [0.24, 2.4, 21, 150], "900 K": [0.29, 1.9, 18, 130]}, "c": {"300 K": [0.031, 0.3, 2.8, 36], "600 K": [0.031, 0.31, 3.1, 37], "900 K": [0.067, 0.34, 3.4, 36]}}, "undoped_seebeck_coefficient_microvolt_per_K": {"600 K": 208, "900 K": 135}, "undoped_seebeck_coefficient_with_scattering_by_density_of_states_microvolt_per_K": {"600 K": 540, "900 K": 372}, "undoped_seebeck_coefficient_by_axis_microvolt_per_K": {"a": {"600 K": 295, "900 K": 217}, "c": {"600 K": -440, "900 K": -315}}, "undoped_conductivity_over_relaxation_time_1e18_per_ohm_m_s": {"600 K": 0.0042, "900 K": 0.15}, "undoped_conductivity_over_relaxation_time_by_axis_1e18_per_ohm_m_s": {"a": {"600 K": 0.0055, "900 K": 0.19}, "c": {"600 K": 0.0015, "900 K": 0.068}}, "undoped_carriers_of_each_sign_per_cm3": {"600 K": 1.6e+16, "900 K": 6.7e+17}, "fermi_level_below_the_valence_band_top_eV": {"300 K": [-0.06, 0.01, 0.12, 0.32], "600 K": [-0.18, -0.06, 0.08, 0.3], "900 K": [-0.33, -0.17, 0.02, 0.28]}, "conductivity_mass_in_electron_masses": {"300 K": [0.14, 0.14, 0.17, 0.24], "600 K": [0.17, 0.17, 0.19, 0.26], "900 K": [0.2, 0.2, 0.21, 0.28]}, "seebeck_mass_in_electron_masses": {"300 K": [0.51, 0.53, 0.82, 1.4], "600 K": [0.79, 0.81, 1.0, 1.4], "900 K": [1.1, 1.1, 1.2, 1.4]}, "highest_power_factor_over_relaxation_time_1e10_W_per_m_K2_s": {"300 K": 32, "600 K": 86, "900 K": 140}, "doping_at_that_power_factor_per_cm3": {"300 K": 4e+20, "600 K": 5e+20, "900 K": 6e+20}, "seebeck_coefficient_at_that_power_factor_microvolt_per_K": {"300 K": 77, "600 K": 120, "900 K": 144}, "with_a_coefficient_of_at_least_100_microvolt_per_K": {"highest_power_factor_over_relaxation_time_1e10_W_per_m_K2_s": {"300 K": 21}, "doping_at_that_power_factor_per_cm3": {"300 K": 1e+20}, "seebeck_coefficient_at_that_power_factor_microvolt_per_K": {"300 K": 100}}, "gap_of_these_bands_eV": 0.86}, "ground_state": {"method": "r²SCAN+rVV10", "program": "dft", "energy_above_hull_meV_per_atom": 110, "magnetic_order": "none"}, "notes_on_the_results": {"notes": ["The undoped crystal's own electrons and holes change the coefficient by 10 μV/K or more up to 10¹⁸ per cm³ at 900 K, and the second set's often at heavier doping and lower temperature too. Those values hang on the gap, and on giving electrons and holes the same relaxation time. r²SCAN usually makes a gap too narrow. HSE06 gives these bands a gap of 1.13 eV.", "The bands have a gap of 0.86 eV, against a gap of 0.88 eV without spin–orbit coupling.", "Within 0.3 eV of their top, the valence bands have maxima at a point near k = (0.42, 0, 0.5) (4 valleys) and at a point near k = (0.23, 0.23, 0.5) (4 valleys, 0.15 eV lower). Here k is in the reciprocal axes of the conventional cell. Valleys with a barrier of under 15 meV between them count as one.", "The undoped values hang on the gap, and the coefficient above all on the assumption that electrons and holes have the same relaxation time. At 600 K they hold only for a perfect crystal, since a real one's defects can outnumber so few carriers. At 300 K the gap is too wide for the sums to give them.", "The highest power factor is sought among the dopings of 10¹⁷ to 10²¹ per cm³ that give the coefficient the carriers' own sign, and leave the Fermi level within 0.5 eV of the gap. At 300 K its coefficient is under 100 μV/K in size, so the carriers' own conduction of heat would leave a poor thermoelectric.", "The remaining notes are on the crystal's structure and ground state.", "Another structure of this formula, a measured one (COD 2107064) in space group Pnma, lies 90 meV per atom below the crystal.", "At its size, the gap in r²SCAN+rVV10 is typically 20 to 40% too narrow, by our tests, and can be under half the real one."]}, "run_times": {"this_property": ["r²SCAN single point, 2 runs (4 atoms): 4 s (100 k-points) and 6 s (490 k-points) on 4 vCPUs (AMD EPYC).", "r²SCAN single point with band energies, 4 runs (4 atoms, 256 k-points): from 5 s (bands at 23 k-points) to 7 s (bands at 158 k-points) on 4 vCPUs (AMD EPYC), summing to 22 s.", "r²SCAN+SOC single point with band energies (4 atoms, 216 k-points, bands at 60 k-points): 12 s on 4 vCPUs (AMD EPYC).", "r²SCAN+SOC single point with band energies, 3 runs (4 atoms, 216 k-points): from 8 s to 9 s (both of those: bands at 257 k-points) on 16 vCPUs (AMD EPYC), summing to 26 s.", "BoltzTraP2, band interpolation and Boltzmann transport (4 atoms, 8 bands, 758 irreducible k-points): 37 s on 4 vCPUs (AMD EPYC).", "BoltzTraP2, band interpolation and search for valleys (4 atoms, 8 bands, 758 irreducible k-points): 40 s on 4 vCPUs (AMD EPYC).", "Together these used 15 vCPU-minutes."]}}